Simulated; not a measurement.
{"formula": "PbNiO3", "space_group": "R3c", "property": "effective masses", "method": {"name": "r²SCAN+U without spin–orbit coupling or phonons, as the bare bands' conductivity masses, averaged over each edge's carriers at 300 K", "program": "The DFT code and BoltzTraP2 26.3.1"}, "notes": ["A carrier's mass is the harmonic mean over directions.", "The distance to the next band is the least at one k-point, among the states within 0.1 eV of the edge.", "The moments are held in their order, which a real crystal may have lost at 300 K. Another order, even of nearly the same energy, can halve or double a heavy mass.", "These masses can depend strongly on the U, and with the same U two codes differed by a quarter in one of our tests. Real carriers in such a crystal may hop as small polarons, which are left out.", "Coordinates of k are in the reciprocal axes of the conventional cell.", "The remaining notes are on the crystal's structure and ground state.", "In our tests on oxides of divalent Mn or Ni, the gap in r²SCAN with a U was mostly too narrow, by up to 1.8 eV.", "r²SCAN+U can choose the wrong magnetic order, or give one to a crystal that really has none."], "caution": "Some of these results are doubtful; see the notes after them.", "values": {"electron_mass_mₑ": 0.27, "electron_masses_by_direction_mₑ": {"in the ab plane": 0.27, "along c": 0.28}, "electron_density_of_states_mass_mₑ": 0.27, "effective_density_of_conduction_states_at_300_K_per_cm3": 3.4e+18, "conduction_bottom_at": "Γ", "distance_to_the_next_conduction_band_of_its_spin_eV": 2.59, "hole_mass_mₑ": 4.2, "hole_masses_by_direction_mₑ": {"in the ab plane": 5.0, "along c": 3.2}, "hole_density_of_states_mass_mₑ": 9.8, "effective_density_of_valence_states_at_300_K_per_cm3": 7.7e+20, "valence_top_at": "zone-boundary point k = (0.5, 0, 0.5)", "distance_to_the_next_valence_band_of_its_spin_eV": 0.2}, "structure": {"cell": {"a": 5.381, "c": 14.159}, "sites": [["Pb", "6a", 0, 0, 0], ["Ni", "6a", 0, 0, 0.2123], ["O", "18b", 0.0507, 0.356, 0.2818]], "relaxed_in": "r²SCAN+U (U = 2.4 eV on Ni)", "starting_structure": "a calculated one from the Materials Project"}, "ground_state": {"method": "r²SCAN+U", "program": "dft", "energy_above_hull_meV_per_atom": 0, "magnetic_order": "antiferromagnetic"}, "notes_on_the_results": {"notes": ["The gap of these bands, 0.34 eV, is well under HSE06's, 1.03, but HSE06 can overstate the gaps of such compounds, so either may be the nearer.", "The real crystal may be a metal, without these band edges."], "on_the_method": {"known_error": "We have no test on magnets or on bands as narrow as its holes', whose masses depend strongly on the functional and the U, and whose real carriers often hop as small polarons."}}, "run_times": {"this_property": ["r²SCAN+U single point with band energies, 5 runs (10 atoms, 7×7×7 k-mesh, spin-polarised): from 14 s to 42 s (both of those: bands at 320 k-points) on 16 vCPUs, summing to 2.3 min.", "BoltzTraP2, band interpolation and Boltzmann transport (10 atoms, 6 bands, 594 irreducible k-points): 9 s on 4 vCPUs (Intel Xeon).", "Together these used 38 vCPU-minutes."]}}